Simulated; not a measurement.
{"formula": "FeN2Se2", "space_group": "C2/m", "property": "magnetic ground state among collinear orders", "method": {"name": "r²SCAN+rVV10", "program": "dft", "known_error": "On metals of V to Ni other than oxides and halides in our tests, it told rightly whether a magnet has a net moment or is an antiferromagnet in 82 of 96, made strong magnets' net moments 14% too large on average, and gave moments to 13 of 22 that have no magnetic order. Its competing phases and elements may have used any of our builds. Put on one zero, their energies agreed within 0.13 meV per atom in nine of ten, but about one magnetic run in fifty ended in another state."}, "notes": ["The moments are spins alone, and a site's is that within a sphere whose radius is about 0.4 of its atom's shortest bond.", "Moments that are too large can reverse the polarisation's sign, as they do in iron.", "In our tests, without rVV10, r²SCAN made most magnetic metals' net moments too large, a few by over half. A weak moment can be several times too large, and even a large one may not be real."], "caution": "Some of these results are doubtful; see the notes after them.", "structure": {"cell": {"a": 6.001, "b": 3.35, "c": 9.908, "beta": 95.04}, "sites": [["Fe", "2a", 0, 0, 0], ["N", "4i", -0.038, 0, 0.5482], ["Se", "4i", 0.3094, 0, 0.8588]], "relaxed_in": "r²SCAN+rVV10", "starting_structure": "a calculated one from the Alexandria database"}, "values": {"magnetic_order": "ferromagnetic", "kind_of_order_is_decided_in_this_method": false, "net_moment_μB_per_formula_unit": 1.8, "magnetisation_T": 0.21, "site_moments_μB": {"Fe": 1.88, "Se": -0.04}, "spin_polarisation_at_fermi_level_percent": -37, "list_of_orders": [{"order": "spins opposed in none of the Fe–Fe pairs at 3.34 Å, none at 3.45 Å and all at 9.89 Å", "energy_meV_per_magnetic_atom": 0.0}, {"order": "parallel spins", "energy_meV_per_magnetic_atom": 0}, {"order": "spins opposed in none of the Fe–Fe pairs at 3.34 Å, all at 3.45 Å and none at 9.89 Å", "energy_meV_per_magnetic_atom": 9.8}, {"order": "spins opposed in none of the Fe–Fe pairs at 3.34 Å, half at 3.45 Å and none at 9.89 Å", "energy_meV_per_magnetic_atom": 16.8}, {"order": "spins opposed in all of the Fe–Fe pairs at 3.34 Å, half at 3.45 Å and none at 9.89 Å", "energy_meV_per_magnetic_atom": 46}]}, "ground_state": {"method": "r²SCAN+rVV10", "program": "dft", "energy_above_hull_meV_per_atom": 75}, "notes_on_the_results": {"notes": ["By their coarse meshes of k-points, the list's energies can be several meV off.", "The polarisation is averaged over about 0.1 eV, and is negative since it favours the minority spin.", "The magnetic order is undecided, since the lowest states are too close to rank with confidence. One of them has opposed spins and no net moment, and the values are for another.", "This is the lowest state found from 24 collinear starts. The list's distances and energies, per Fe, are from rougher runs with fewer k-points, on one structure close to the final one. With the two compared states relaxed and with the full k-points, the best other state lies within 0.1 meV per Fe of it."]}}